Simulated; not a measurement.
{"material": "amorphous Si₇₀Zn₂₄Al₆ oxide", "nominal_atomic_percent": {"Al": 2.2, "O": 63.37, "Si": 25.64, "Zn": 8.79}, "how_its_cells_were_made": "The learned potential PET-MAD-S 1.6 cooled 6 melts of about 101 atoms (starting temperature 3900 to 4200 K) at 85 to 93 K/ps, with its pressure corrected to DFT's, to 45% of their starting temperature, and then to 300 K in a few ps. VASP, in r²SCAN+rVV10 without spin, then relaxed each glass's atoms and volume at 0 K. Springs kept the hot anions from pairing. So fast a quench leaves more disorder than a real glass has, and the composition may really crystallise or unmix.", "cell": "Number 5 of 6. One cell's values scatter about the glass's.", "atoms_in_the_cell": {"Al": 2, "O": 64, "Si": 26, "Zn": 9}, "structure": {"method": "A learned potential's quench, last relaxed in r²SCAN+rVV10 by our DFT code.", "cubic_cell_side_angstrom": 11.376, "positions_angstrom": {"Al": [[10.14, 5.85, 5.83], [1.06, 7.06, 6.53]], "O": [[8.71, 10.1, 7.3], [0.46, 11.11, 4.83], [8.99, 5.53, 7.07], [2.67, 11.14, 0.65], [2.93, 6.71, 0.59], [7.39, 0.68, 2.89], [7.11, 8.32, 8.66], [2.71, 6.58, 5.91], [0.01, 10.28, 7.34], [9.61, 0.89, 9.67], [9.57, 5.37, 4.28], [4.37, 5.37, 10.18], [6.15, 10.6, 7.76], [9.05, 0.23, 0.82], [4.27, 2.88, 9.76], [3.94, 4.36, 5.14], [7.02, 1.78, 7.35], [2.97, 4.15, 0.77], [4.75, 9.38, 0.48], [0.64, 7.27, 1.91], [10.05, 8.66, 0.95], [4.79, 8.91, 4.86], [0.43, 5.26, 6.19], [8.31, 3.11, 4.91], [2.01, 2.3, 7.27], [9.7, 8.32, 9.18], [7.81, 9.61, 1.95], [5.65, 2.83, 0.75], [3.78, 4.84, 7.68], [1.01, 7.05, 8.29], [5.66, 6.21, 1.84], [4.68, 11.28, 2.37], [4.93, 0.58, 11.19], [6.06, 0.4, 5.39], [5.26, 6.52, 6.08], [11.32, 6.83, 10.81], [10.75, 7.48, 6.01], [2.31, 5.53, 2.88], [1.13, 9.08, 0.12], [0.17, 0.1, 11.27], [6.13, 4.1, 8.43], [0.75, 10.5, 2.31], [7.33, 4.81, 3.06], [6.73, 2.0, 9.91], [8.62, 3.52, 8.73], [6.99, 8.62, 6.14], [8.31, 6.06, 9.57], [3.54, 1.7, 5.13], [2.74, 3.01, 3.14], [3.13, 8.02, 2.78], [10.44, 2.36, 0.39], [4.45, 1.17, 7.45], [11.26, 1.54, 2.88], [5.33, 2.88, 3.48], [7.78, 8.15, 11.09], [1.57, 8.81, 5.84], [6.68, 7.26, 4.02], [1.76, 5.2, 10.02], [2.43, 11.16, 6.52], [9.69, 10.88, 3.33], [0.56, 3.85, 1.89], [9.4, 3.39, 2.51], [8.26, 7.02, 1.98], [10.73, 5.04, 9.01]], "Si": [[1.07, 10.35, 6.14], [10.75, 2.76, 1.92], [0.06, 7.96, 0.55], [7.26, 9.44, 7.51], [2.1, 4.09, 2.16], [8.48, 8.38, 1.13], [8.5, 11.06, 2.23], [10.13, 0.89, 11.16], [5.91, 0.63, 7.01], [4.25, 10.84, 0.82], [0.49, 6.11, 9.47], [5.33, 2.07, 10.72], [3.94, 5.57, 6.22], [7.03, 6.38, 2.75], [11.24, 11.36, 3.36], [9.15, 5.07, 8.59], [1.18, 10.57, 0.74], [5.91, 7.81, 5.32], [2.99, 5.35, 11.03], [8.29, 7.7, 9.6], [3.04, 1.27, 6.64], [2.19, 6.93, 2.09], [7.18, 2.84, 8.6], [8.71, 4.14, 3.77], [3.91, 3.0, 4.26], [4.63, 4.28, 8.97]], "Zn": [[5.18, 10.63, 4.09], [9.98, 11.12, 8.33], [7.31, 1.64, 4.63], [1.19, 3.8, 6.83], [5.58, 4.25, 1.98], [2.97, 8.24, 4.69], [4.68, 7.77, 1.29], [5.81, 1.47, 2.13], [10.14, 8.64, 7.36]]}}, "density": {"method": "The volume that VASP's r²SCAN+rVV10 gave after the learned potential's quench.", "known_error": "It was 4% from the measured density (root mean square) in 45 oxide glasses and dense films.", "g_per_cm3": 2.7}, "thermal_conductivity": {"method": "Calculated by the harmonic theory of Allen and Feldman, in r²SCAN+rVV10 without spin, by our plane-wave PAW DFT code. That relaxed the cell's atoms again at its volume, to 0.003 eV/Å, and found its force constants by perturbation theory, at 500 eV and Γ. They were interpolated to 4×4×4 wavevectors, with the long-ranged forces of the Born charges. A mode's diffusivity sums its couplings to the others by the heat flux, and we gave that sum's delta function a Gaussian's standard deviation of 1.4 meV, which is four spacings of the lower half of the modes. The modes have Bose–Einstein statistics, and the structure is frozen at every temperature. Anharmonicity, the long free paths of sound waves, any electrons' heat and a film's interfaces are left out.", "known_error": "It usually reads low, and it failed its check on films. For about 55 bulk oxide glasses at room temperature, it gave a median 0.8 of the measured value, and 0.65 to 1.1 for eight in ten. About a quarter of those were measured as diffusivities, which we multiplied by our own heat capacities. For 19 oxide and nitride films the median was 0.8 too, but that range was 0.5 to 1.6, and it predicted the changes between one laboratory's films no better than assuming none. In–Zn and In–Ga–Zn oxides read 0.45 to 0.75, and no oxide of Hf or Zr could be checked. Other temperatures are nearly unchecked, and the cold values can be much lower still, as Si₃N₄'s was at 100 K.", "at_300_k_w_per_m_k": 0.798, "along_x_y_and_z_at_300_k_w_per_m_k": [0.748, 0.901, 0.745], "by_temperature_w_per_m_k": {"100 K": 0.431, "150 K": 0.575, "200 K": 0.673, "250 K": 0.744, "300 K": 0.798, "400 K": 0.871, "500 K": 0.918, "600 K": 0.948}}, "dielectric_response": {"method": "Perturbation theory in r²SCAN+rVV10 by our DFT code, on a shifted 2×2×2 mesh, with the ions' part from the harmonic modes at Γ. One soft mode can dominate that part in a cell.", "known_error": "These weren't themselves checked against measurements. In 356 oxide cells both constants were a median 2% above those of a method in VASP, whose static constant erred by about 25% against measured oxides. That one was 1.6 to 1.8 times too high for five of nine films with much La or Zr, and only 0.4 to 0.6 of the four highest measured constants, those of Nb₂O₅, SrTa₂O₆, LaLuO₃ and a bismuth borate.", "electronic_dielectric_constant": 2.34, "static_dielectric_constant": 5.11, "mean_born_charges_e": {"Al": 2.64, "O": -1.65, "Si": 3.2, "Zn": 1.9}}, "run_times": ["r²SCAN+rVV10 relaxation, perturbation theory with a field and Allen–Feldman sums in our DFT code (101 atoms): 475 s on 16 vCPUs (AMD EPYC)."]}